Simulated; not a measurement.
{"material": "amorphous SiO₂/largely crystalline HfO₂ with an oxide layer of 50% Sr and 50% V", "family": "dipole layers between amorphous silica and largely crystalline hafnia", "design": {"dopant": "V", "codopant": "Sr", "share": 50}, "added_cations_1e14_per_cm2": {"Sr": 3.63, "V": 3.63}, "method": "Learned potentials made this structure. NEP89 quenched the two films, and PET-MAD relaxed them, and then, with every mass set to 25 u, melted the middle of the stack at 5000 K, held it at 3200 K for 4.5 ps, cooled it to 1400 K in 9 ps and then to 100 K, and relaxed it. r²SCAN at 500 eV (PAW, Γ point, dipole correction) then relaxed it for up to 12 steps, towards 0.12 eV/Å. Atoms tagged 0 stayed where the potentials put them, and those tagged 2 moved as one body. The undoped stacks' and crystalline oxides' values were calculated beforehand in the DFT code, with the same PAW files. A threshold shift is the vacuum step of a blank, which is the same stack with a layer of HfO₂, less this stack's.", "check_against_measurements": "This method missed its check: for six elements, differences between mean shifts were 0.32 V off, where 0.25 was allowed and predicting no change gives 0.44. That supports a large change's direction, and not its size. The other quantities are unchecked. Measured with Sr alone, in other stacks: the most negative of five caps of unknown dose (Kirsch et al., Applied Physics Letters, 2008), whose shifts were 0.25 to 0.6 V in size (Sivasubramani et al., VLSI Symposium 2007). No measured shift was compared for V.", "limits": "There is no silicon channel, gate metal or fixed charge, and the layer was put at the interface by hand. The potentials have no explicit long-range electrostatics. PET-MAD's energies favour large dipoles more than r²SCAN's do, so it probably exaggerates differences between layers. The slab's free faces can set its gap. The melt's height is fixed by an assumed volume for each oxide, which the added thickness mostly repeats.", "note": "This is one small glass. Its step scatters from glass to glass by 0.6 to 1.2 V, depending on the layer, so only the mean of many is a prediction. A state's shares are as the DFT code divides it among the atoms, and another division would give other shares.", "zero_of_the_shifts": "The blank only adds HfO₂ to HfO₂, which should shift nothing, yet its vacuum step lies 0.26 ± 0.05 V from that of the stack with no layer, for an unknown cause. So the zero of these shifts is unsure by about that much, and those from the blank were mostly more negative than the measured ones.", "threshold_shift_of_all_cells_V": {"mean": -0.648, "standard_error": 0.08, "cells": 126, "mean_from_the_stack_with_no_layer": -0.387}, "r2SCAN": {"vacuum_step_hafnia_less_silica_eV": 1.58, "slab_gap_eV": 0.236, "highest_filled_state_shares": {"O": 0.95, "Si": 0.0, "Hf": 0.05, "V": 0.0, "Sr": 0.0}, "lowest_empty_state_shares": {"O": 0.24, "Si": 0.02, "Hf": 0.0, "V": 0.73, "Sr": 0.0}, "threshold_shift_V": -2.376, "largest_force_left_eV_per_angstrom": 0.076, "dopants": {"Sr": {"effective_coordination_number": 5.02, "oxygen_bond_angstrom": 2.541, "share_of_its_oxygens_on_Si": 0.55, "share_of_its_oxygens_on_Hf": 0.36}, "V": {"effective_coordination_number": 3.65, "oxygen_bond_angstrom": 1.702, "share_of_its_oxygens_on_Si": 0.31, "share_of_its_oxygens_on_Hf": 0.5}}, "Si_O_Si_bridges": 42, "oxygens_on_one_Si": 11, "O_O_bonds": 0}, "structure_from_the_learned_potentials": {"cell_angstrom": [10.5, 10.5, 29.0], "elements": "O Si O O Si O O O Si O O O Si Si O O Si O O Si Si Si O O O O O O O Si Si O O Si O Si Si O Si O O O O O O O Si O O Si O Si O Si O Si O O O Si O O O Si O O Si Si O O O O O O Hf O O Hf O Hf O Hf O O Hf O O O O O O Hf O O Hf Hf O O Hf O Hf O O O O O O Hf Hf Hf O Hf O Hf Hf O Hf O O O O Hf O O O Hf Hf O O Hf O O O Hf O O Hf O O O Hf O O O V V V O O O Sr O Sr O Sr O O O Sr V O O O O O O", "tags": "1110100111100111100000000110110111001101000010001111101001101001000010112221222212112121221121211111221121111122211211221122122112221211122212211111111111111111111111", "positions_angstrom": [[7.622, 8.246, 13.163], [10.276, 0.003, 11.167], [4.707, 6.125, 12.504], [5.727, 4.44, 7.136], [4.212, 7.428, 11.816], [9.86, 3.636, 5.736], [4.069, 10.345, 7.475], [5.987, 6.194, 8.896], [0.449, 4.284, 11.158], [7.025, 3.95, 9.58], [5.047, 8.75, 12.475], [3.89, 1.062, 5.132], [5.192, 7.603, 5.92], [7.935, 1.264, 12.693], [0.681, 5.491, 10.109], [3.147, 5.872, 9.01], [1.596, 6.352, 9.111], [2.062, 2.992, 5.485], [9.553, 6.292, 5.894], [6.739, 4.906, 8.293], [4.602, 10.347, 5.929], [10.162, 10.208, 6.362], [0.714, 2.523, 7.672], [4.682, 3.587, 5.048], [3.867, 2.398, 7.391], [3.696, 0.106, 16.299], [1.69, 3.318, 10.731], [0.279, 1.008, 5.565], [8.863, 2.129, 8.988], [8.565, 8.676, 9.168], [3.622, 2.554, 5.771], [1.43, 7.845, 9.771], [8.037, 2.077, 14.02], [6.286, 9.165, 13.476], [6.201, 0.14, 6.097], [4.479, 6.776, 8.764], [1.223, 8.062, 11.377], [0.529, 1.186, 10.204], [4.22, 1.172, 8.417], [3.01, 1.21, 9.553], [7.399, 4.626, 5.16], [4.439, 8.884, 5.222], [8.222, 4.952, 7.607], [5.248, 6.187, 5.125], [5.602, 1.257, 9.13], [1.017, 6.368, 7.601], [5.783, 4.693, 5.543], [9.318, 7.638, 8.23], [0.459, 4.698, 12.707], [0.593, 4.071, 14.23], [2.606, 1.342, 12.251], [2.216, 1.794, 10.824], [9.349, 9.72, 10.121], [8.778, 4.847, 6.06], [6.764, 0.095, 12.793], [7.301, 9.563, 6.6], [8.658, 9.953, 5.821], [1.014, 9.641, 11.675], [10.453, 6.842, 16.37], [10.303, 7.266, 6.985], [7.516, 2.016, 11.307], [10.142, 0.188, 7.916], [4.367, 7.405, 7.29], [8.171, 3.005, 10.189], [7.586, 9.566, 8.202], [0.325, 8.695, 6.332], [10.347, 1.604, 8.683], [0.586, 2.57, 6.057], [9.475, 3.694, 10.849], [6.732, 8.081, 6.197], [7.74, 7.879, 10.335], [4.466, 7.757, 10.149], [8.774, 9.483, 21.938], [5.275, 6.76, 22.137], [1.776, 8.234, 23.523], [3.62, 8.113, 20.104], [3.517, 1.839, 23.946], [0.022, 0.398, 22.416], [5.268, 4.231, 21.94], [0.022, 5.647, 22.423], [4.907, 5.419, 18.126], [5.277, 8.234, 23.527], [1.787, 2.535, 18.138], [1.777, 0.087, 18.332], [7.023, 0.396, 22.424], [3.458, 0.179, 20.262], [7.021, 1.836, 23.952], [0.044, 0.142, 20.234], [0.025, 9.53, 23.89], [1.773, 6.76, 22.135], [9.121, 8.014, 18.203], [5.354, 4.241, 19.697], [1.772, 1.51, 22.131], [6.931, 8.174, 19.806], [8.769, 2.983, 23.528], [1.76, 9.254, 19.853], [10.124, 0.969, 16.423], [3.555, 5.391, 20.324], [9.052, 2.465, 15.744], [9.775, 4.519, 15.194], [1.769, 2.982, 23.524], [7.028, 9.53, 23.9], [1.794, 7.884, 18.314], [8.079, 5.799, 12.096], [3.524, 7.09, 23.946], [5.398, 2.752, 17.836], [3.658, 2.882, 19.811], [1.795, 3.913, 19.745], [7.096, 1.337, 18.627], [0.049, 1.34, 18.496], [0.021, 1.835, 23.948], [3.523, 5.647, 22.422], [8.774, 6.76, 22.136], [3.461, 1.281, 18.554], [8.743, 4.108, 19.72], [8.772, 1.513, 22.134], [0.129, 6.761, 18.681], [0.069, 8.087, 20.237], [3.527, 9.532, 23.898], [0.026, 7.088, 23.951], [10.482, 2.885, 19.913], [8.715, 9.112, 19.848], [5.28, 9.481, 21.942], [5.273, 1.509, 22.138], [7.054, 5.307, 20.276], [8.776, 8.234, 23.524], [7.022, 5.646, 22.425], [10.446, 5.393, 20.256], [3.57, 8.004, 15.337], [3.522, 0.396, 22.421], [7.012, 4.278, 23.901], [1.779, 9.481, 21.937], [5.997, 9.24, 15.049], [5.269, 2.984, 23.526], [7.032, 0.166, 20.341], [8.681, 0.071, 18.402], [5.339, 9.249, 19.84], [8.763, 4.233, 21.943], [7.026, 7.086, 23.952], [1.769, 4.231, 21.941], [3.45, 6.651, 18.699], [0.014, 4.278, 23.897], [3.518, 4.281, 23.898], [2.075, 4.316, 14.738], [4.459, 9.079, 16.182], [6.071, 2.778, 16.213], [8.474, 7.296, 11.925], [4.811, 2.946, 15.099], [7.03, 2.887, 19.86], [10.259, 7.454, 11.87], [4.138, 5.45, 14.741], [7.123, 1.345, 16.367], [8.725, 9.241, 16.29], [2.586, 7.614, 12.09], [2.559, 1.726, 14.662], [0.228, 2.498, 14.347], [9.08, 5.316, 18.006], [9.381, 0.538, 12.362], [5.954, 9.991, 10.421], [9.122, 5.862, 16.302], [5.337, 0.278, 18.453], [7.913, 6.792, 15.723], [7.245, 3.948, 16.026], [4.683, 8.31, 17.724], [1.816, 5.376, 18.383], [8.848, 2.666, 17.97]]}, "structure_after_r2SCAN": {"cell_angstrom": [10.5, 10.5, 29.0], "elements": "O Si O O Si O O O Si O O O Si Si O O Si O O Si Si Si O O O O O O O Si Si O O Si O Si Si O Si O O O O O O O Si O O Si O Si O Si O Si O O O Si O O O Si O O Si Si O O O O O O Hf O O Hf O Hf O Hf O O Hf O O O O O O Hf O O Hf Hf O O Hf O Hf O O O O O O Hf Hf Hf O Hf O Hf Hf O Hf O O O O Hf O O O Hf Hf O O Hf O O O Hf O O Hf O O O Hf O O O V V V O O O Sr O Sr O Sr O O O Sr V O O O O O O", "tags": "1110100111100111100000000110110111001101000010001111101001101001000010112221222212112121221121211111221121111122211211221122122112221211122212211111111111111111111111", "positions_angstrom": [[7.785, 8.255, 13.017], [10.301, -0.036, 11.146], [4.771, 6.027, 12.354], [5.727, 4.44, 7.136], [4.277, 7.383, 11.794], [9.86, 3.636, 5.736], [4.069, 10.345, 7.475], [5.992, 6.201, 8.869], [0.474, 4.254, 11.079], [7.035, 3.96, 9.578], [5.173, 8.673, 12.418], [3.89, 1.062, 5.132], [5.192, 7.603, 5.92], [7.957, 1.255, 12.567], [0.646, 5.396, 9.955], [3.172, 5.832, 8.979], [1.621, 6.312, 9.089], [2.062, 2.992, 5.485], [9.553, 6.292, 5.894], [6.739, 4.906, 8.293], [4.602, 10.347, 5.929], [10.162, 10.208, 6.362], [0.714, 2.523, 7.672], [4.682, 3.587, 5.048], [3.867, 2.398, 7.391], [3.93, -0.033, 16.003], [1.71, 3.274, 10.672], [0.279, 1.008, 5.565], [8.871, 2.178, 8.884], [8.559, 8.665, 9.166], [3.622, 2.554, 5.771], [1.495, 7.788, 9.77], [8.064, 2.246, 13.749], [6.428, 9.118, 13.372], [6.201, 0.14, 6.097], [4.479, 6.776, 8.764], [1.3, 8.041, 11.371], [0.509, 1.168, 10.185], [4.22, 1.172, 8.417], [2.994, 1.17, 9.513], [7.399, 4.626, 5.16], [4.439, 8.884, 5.222], [8.222, 4.952, 7.607], [5.248, 6.187, 5.125], [5.612, 1.273, 9.096], [1.017, 6.368, 7.601], [5.783, 4.693, 5.543], [9.318, 7.638, 8.23], [0.595, 4.834, 12.554], [0.764, 4.062, 14.005], [2.672, 1.262, 12.204], [2.247, 1.764, 10.815], [9.366, 9.69, 10.103], [8.778, 4.847, 6.06], [6.807, 0.075, 12.7], [7.301, 9.563, 6.6], [8.658, 9.953, 5.821], [1.056, 9.621, 11.622], [10.778, 6.827, 15.892], [10.303, 7.266, 6.985], [7.543, 1.886, 11.122], [10.142, 0.188, 7.916], [4.367, 7.405, 7.29], [8.189, 2.988, 10.13], [7.586, 9.566, 8.202], [0.325, 8.695, 6.332], [10.347, 1.604, 8.683], [0.586, 2.57, 6.057], [9.493, 3.63, 10.845], [6.732, 8.081, 6.197], [7.747, 7.822, 10.291], [4.47, 7.768, 10.113], [9.139, 9.378, 21.501], [5.639, 6.655, 21.7], [2.14, 8.129, 23.086], [3.958, 7.986, 19.72], [3.881, 1.733, 23.51], [0.386, 0.293, 21.98], [5.632, 4.126, 21.504], [0.386, 5.542, 21.987], [5.19, 5.261, 17.646], [5.641, 8.128, 23.091], [2.17, 2.438, 17.649], [2.116, 0.002, 17.923], [7.387, 0.291, 21.987], [3.837, 0.057, 19.823], [7.385, 1.731, 23.515], [0.395, 0.034, 19.802], [0.389, 9.424, 23.453], [2.137, 6.654, 21.698], [9.48, 7.914, 17.754], [5.693, 4.13, 19.268], [2.136, 1.405, 21.694], [7.311, 8.066, 19.388], [9.133, 2.878, 23.091], [2.13, 9.15, 19.437], [10.523, 0.953, 15.963], [3.913, 5.269, 19.886], [9.28, 2.417, 15.456], [9.962, 4.461, 14.99], [2.134, 2.877, 23.088], [7.392, 9.424, 23.464], [2.165, 7.793, 17.879], [8.143, 5.75, 12.054], [3.889, 6.985, 23.51], [5.644, 2.553, 17.407], [3.997, 2.773, 19.396], [2.151, 3.805, 19.314], [7.431, 1.206, 18.208], [0.421, 1.24, 18.096], [0.386, 1.73, 23.511], [3.887, 5.542, 21.985], [9.138, 6.655, 21.699], [3.84, 1.174, 18.15], [9.079, 4.032, 19.321], [9.136, 1.408, 21.698], [0.504, 6.671, 18.272], [0.43, 7.982, 19.801], [3.891, 9.427, 23.462], [0.39, 6.982, 23.514], [10.853, 2.775, 19.462], [9.077, 9.019, 19.424], [5.644, 9.375, 21.505], [5.637, 1.404, 21.701], [7.402, 5.198, 19.816], [9.14, 8.128, 23.088], [7.386, 5.54, 21.988], [10.805, 5.281, 19.819], [3.894, 7.826, 15.065], [3.886, 0.291, 21.984], [7.377, 4.173, 23.465], [2.143, 9.376, 21.501], [6.261, 9.178, 14.94], [5.633, 2.879, 23.09], [7.405, 0.054, 19.894], [9.067, -0.003, 17.965], [5.697, 9.109, 19.435], [9.128, 4.127, 21.507], [7.391, 6.981, 23.516], [2.134, 4.126, 21.504], [3.788, 6.533, 18.303], [0.379, 4.173, 23.461], [3.882, 4.176, 23.462], [2.24, 4.216, 14.546], [4.698, 8.945, 15.948], [6.284, 2.577, 15.777], [8.566, 7.237, 11.834], [4.963, 2.709, 14.735], [7.353, 2.783, 19.391], [10.34, 7.407, 11.815], [4.41, 5.222, 14.673], [7.493, 1.22, 15.982], [9.076, 9.198, 15.888], [2.668, 7.638, 12.088], [2.493, 1.63, 14.724], [0.328, 2.514, 13.893], [9.404, 5.265, 17.624], [9.396, 0.474, 12.338], [5.93, 9.995, 10.402], [9.397, 5.922, 15.979], [5.706, 0.111, 18.0], [8.18, 6.806, 15.33], [7.292, 3.879, 15.68], [5.047, 8.15, 17.431], [2.155, 5.274, 17.949], [9.186, 2.612, 17.541]]}, "run_times": ["melt and quench of 2 cells with the learned potential PET-MAD, 64 runs (166 atoms): 2,007 to 5,670 s each on 4 vCPUs (AMD EPYC, Intel Xeon).", "r²SCAN relaxation, 128 runs (166 atoms): 115 to 1,144 s each on 16 vCPUs (AMD EPYC, Intel Xeon).", "HSE06 single point, 4 runs (166 atoms): 723 to 1,045 s each on 16 vCPUs (AMD EPYC, Intel Xeon)."]}